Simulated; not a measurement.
{"formula": "Ba3NdRu2O9", "space_group": "P6_3/m", "property": "refractive index and optical absorption", "method": {"name": "r²SCAN by independent particles, moved to HSE06's gap, without excitons, local fields, phonons or spin–orbit coupling", "program": "our DFT code", "known_error": "We have no test on magnets or with 4f electrons held in the core, and in our tests on 54 other crystals with direct gaps over 1.2 eV, it missed the refractive index measured below the gap by 3% on average."}, "notes": ["The onsets share the error of HSE06's gap. In our one test on a magnet of a 4d or 5d metal HSE06's gap was about 2 eV wider than the measured one, and in 44 magnetic insulators of 3d metals it missed by 0.7 eV on average.", "The remaining notes are on the crystal's structure and ground state.", "Nd is calculated as trivalent, with its 4f electrons held in the core, so their moment and levels are left out. Its PAW file is pslibrary's, regenerated with an added f projector that was set by agreement with VASP.", "r²SCAN can choose the wrong magnetic order, or give one to a crystal that really has none."], "caution": "Some of these results are doubtful; see the notes after them.", "structure": {"cell": {"a": 5.962, "c": 14.855}, "sites": [["Ba", "2a", 0, 0, 0.25], ["Ba", "4f", "1/3", "2/3", 0.1068], ["Nd", "2b", 0, 0, 0], ["Ru", "4f", "1/3", "2/3", 0.664], ["O", "6h", 0.4928, 0.0224, 0.25], ["O", "12i", 0.1574, 0.3558, 0.5936]], "relaxed_in": "r²SCAN", "starting_structure": "a measured one from the Crystallography Open Database"}, "values": {"refractive_index_at_long_wavelengths": 2.39, "electronic_permittivity": 5.71, "refractive_index_at_589_nm": 2.4, "refractive_index_at_589_nm_by_polarisation": {"across c": 2.22, "along c": 2.73}, "birefringence_at_long_wavelengths": 0.294, "birefringence_at_589_nm": 0.619, "abbe_number": null, "onset_of_direct_absorption_at_1_per_μm_eV": 1.72, "onset_above_band_gap_eV": 0.25, "onset_of_direct_absorption_at_10_per_μm_eV": 1.96, "direct_absorption_at_589_nm_per_μm": 9.6, "efficiency_of_an_ideal_solar_cell_0.5_μm_thick_by_direct_absorption_percent": 22.2}, "ground_state": {"method": "r²SCAN", "program": "our DFT code", "energy_above_hull_meV_per_atom": 0, "magnetic_order_without_4f_moments": "antiferromagnetic"}, "notes_on_the_results": {"notes": ["Every transition is moved up by 0.99 eV, which makes the least direct gap 1.61 eV, as in HSE06. The band gap in HSE06 is 1.47 eV, and without phonons nothing is absorbed between the two.", "The transition across r²SCAN's least direct gap is forbidden or nearly so: its Kane energy 2|p|²/m is under 0.01 eV. The first transition at that point whose mean Kane energy is 1 eV or more lies 2.10 eV higher.", "The polarisations' onsets lie close together: their spread, from where one reaches 1 per μm to where all do, is 0.07 eV.", "Up to 9 eV, the mean ε₂, smoothed by 0.1 eV, has 5 peaks, of which the lowest in energy and the most prominent are 2.3 at 2.0 eV, 5.2 at 2.7 eV, 3.2 at 3.9 eV and 6.6 at 8.1 eV.", "Light of 589 nm lies above the direct gap, so the index there is the real part of a complex one, which we haven't tested and which can change fast with the wavelength. The mean index rises by 0.6150 from 656 to 486 nm, for an Abbe number of 2.3, which doesn't count, since the crystal absorbs at or near those wavelengths.", "Sunlight (AM1.5G) offers 29.9 mA/cm² above the band gap of 1.47 eV, of which a film 500 nm thick on a mirror, with no reflection at its front, absorbs 20.7 by direct transitions. With only the radiative loss of a perfect absorber with that gap, a film's efficiency would be 22.2%. That is as uncertain as the absorption near the edge.", "The shift exceeds the gap that it corrects, so the strength of the absorption near the edge is uncertain. Where that absorption is strong, the index is uncertain too, even at long wavelengths. In a magnet one shift for all transitions is crude, and those within an ion's own shell, which colour many such crystals, are missing. The 4f electrons of Nd are held in the core, so every transition from or to them is missing, and the real crystal can absorb light below these onsets.", "The order of its spins splits polarisations that the given structure makes alike, so the spread of the onsets is unsure, and the birefringence may owe something to that order.", "The remaining notes are on the crystal's structure and ground state.", "The crystal's relaxation began in space group C2/c with 30 atoms in the primitive cell, and ended within 0.03 Å of the higher symmetry of space group P6_3/m.", "Without a U, the gap in r²SCAN of a compound with moments on an open d shell can be several times too narrow.", "The ground state leaves out spin–orbit coupling, which is strong on Ru, and can change or remove the moments, and with them the order and any gap."]}, "run_times": {"this_property": ["Our DFT code, HSE06 single point with band energies (60 atoms, 6 k-points, bands at 7 k-points, spin-polarised): 27 min on 32 vCPUs (AMD EPYC).", "Our DFT code, r²SCAN single point with independent-particle optics (60 atoms, 48 k-points, 563 bands, k·p interpolation between the k-points, spin-polarised): 9.8 min on 16 vCPUs (AMD EPYC).", "Our DFT code, r²SCAN single point with independent-particle optics (60 atoms, 48 k-points, 1 k-point for the optics, 198 empty bands, spin-polarised): 8.8 min on 16 vCPUs (AMD EPYC).", "Together these used 19 vCPU-hours."]}}